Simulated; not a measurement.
{"formula": "Sr2Pd6BiSb", "space_group": "C2/m", "property": "plasma frequency and Fermi velocity", "method": {"name": "r²SCAN", "program": "The DFT code and BoltzTraP2 26.3.1", "known_error": "In our tests on 28 metals, its plasma frequencies missed the measured ones by 13% in the median and were mostly too high, most of all in the magnets Fe and FeSn, at 1.7 and 2.6 times the measured."}, "notes": ["BoltzTraP2 interpolated the bands from 1877 irreducible k-points. The sums over the Fermi surface are at 300 K, without spin–orbit coupling. The plasma frequency is Drude's, unscreened. All electrons are taken to have one mean free path λ, which isn't calculated. Correlations that make electrons heavier are left out."], "structure": {"cell": {"a": 12.65, "b": 5.593, "c": 8.991, "beta": 133.4}, "sites": [["Sr", "4i", 0.2483, 0, 0.7784], ["Pd", "4i", 0.2515, 0, 0.411], ["Pd", "8j", 0.0045, 0.2509, 0.2598], ["Bi", "2a", 0, 0, 0], ["Sb", "2d", 0, 0.5, 0.5]], "relaxed_in": "r²SCAN", "starting_structure": "a calculated one from the Alexandria database"}, "values": {"plasma_frequency_eV": 3.5, "rms_fermi_velocity_1e5_m_per_s": 5.29, "resistivity_times_mean_free_path_1e-16_ohm_m2": 22.1, "lowest_plasma_frequency_eV": 3.14, "highest_plasma_frequency_eV": 3.68, "resistivity_times_mean_free_path_along_best_axis_1e-16_ohm_m2": 19.5, "resistivity_times_mean_free_path_along_worst_axis_1e-16_ohm_m2": 26.8}, "ground_state": {"method": "r²SCAN", "program": "dft", "energy_above_hull_meV_per_atom": 72, "magnetic_order": "none"}, "notes_on_the_results": {"notes": ["The plasma frequency is 3.68 eV at 6° from the normal to the bc plane, 3.65 along b and 3.14 at 6° from c, with a root mean square of 3.50. On their own k-mesh, these sums have 0.39 states per eV and atom at the Fermi level.", "The resistivity times λ is 19.5 × 10⁻¹⁶ Ω m² at 4° from the normal to the bc plane, 21.3 along b and 26.8 at 4° from c, with a harmonic mean of 22.1."]}, "run_times": {"this_property": ["r²SCAN single point with band energies, 8 runs (10 atoms, 240 k-points): from 11 s (bands at 94 k-points) to 35 s (bands at 938 k-points) on 16 vCPUs (AMD EPYC), summing to 3.5 min.", "BoltzTraP2, band interpolation and Boltzmann transport, 4 runs (10 atoms): from 3 s (4 bands, 94 irreducible k-points) to 17 s (5 bands, 1,877 irreducible k-points) on 4 vCPUs (Intel Xeon), summing to 30 s.", "Together these used 58 vCPU-minutes."]}}